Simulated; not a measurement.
{"subject": "A step of wet etching: the Si–Ge bond of SiH₂(GeH₃)–GeH₃, attacked in water by water, with 4 further water molecules", "context": "The cluster is a free molecule that stands for one site of SiGe, with no lattice to hold it. The etchant is met in rinses and every aqueous bath. Clusters and etchants are crossed systematically, so this needn't be a workable etch, and one step's rate isn't a film's etch rate.", "cluster_smiles": "[GeH3][SiH2:1][GeH3:2]", "etchant_smiles": "[OH2:3]", "numbered_atoms": "1 is the centre, 2 leaves it, and 3 or an atom like it attacks. Protons on N, O, S and halogens are free to move, so the names are of the starting forms.", "total_charge": 0, "method": {"search": "A learned potential (OrbMol-v2), with a correction for the solvent that we fitted to DFT, searched at random for the complexes, intermediates and saddles, with protons passing directly or by way of the other molecules. It kept only paths on which the named etchant breaks the named bond, though a water may bind the centre too, and which leave the cluster's other bonds whole. So an attack by another of the molecules, on another bond or on a capping group may be faster. Most of that search ran on a quicker network that we taught to copy the potential, which then refined the lowest. All structures are closed shells, so no path by way of radicals, or of the solid's own electrons and holes, was searched.", "structures_and_vibrations": "B3LYP-D4 in PySCF, in a C-PCM continuum of water with SMD's radii (but at least 2 Å for metals), then converged the lowest candidates, followed each saddle downhill to both its ends by relaxations in short steps, and gave the vibrations, by differences of its forces. Its basis is def2-SVP on H to F, and def2-TZVP on heavier atoms without the main groups' f functions, with diffuse functions on N, chalcogens and halogens. Every structure, vibration and energy here is from DFT or beyond. ", "energies": "Final energies are single points by PySCF, in the def2-TZVPD basis with density fitting, in SMD's continuum of water at 25 °C, with SMD18's radii for Br and I and at least 2 Å for each metal. Elements past Kr have def2's scalar-relativistic core potentials, and there is no other relativity, no spin–orbit coupling and no counterpoise correction. The second continuum is C-PCM, with 1.2 times the van der Waals radii (1.32 Å for H, and at least 2.4 Å for metals) and no surface tensions. The values in a vacuum are on the same structures. There most ions with two or more negative charges don't bind their last electrons, which only the basis holds in. CCSD(T) is a composite estimate of its basis limit in a vacuum, with ωB97M-V's solvation energy added: Hartree–Fock in quadruple zeta, MP2's correlation extrapolated from triple and quadruple zeta (both by PySCF), and Psi4's DLPNO-CCSD(T) less its local MP2 in triple zeta, with its normal cut-offs, but for a tight one on pairs and looser ones on triples. The bases are jun-cc-pV(n+d)Z for H, B to F and Al to Cl, cc-pwCVnZ for the d block, and aug-cc-pwCVnZ less its highest diffuse shell for the heavier p block, with core potentials from Cu on. The d block's outer cores and the heavier p block's d shells are correlated, and other cores are frozen. On 14 small reactions of ours, the local approximation was 0.014 eV (0.6% of their mean size) from canonical CCSD(T) on average, and at most 0.04 eV (3%), and bound every complex a little too weakly.", "charges_and_bond_orders": "Charges, Wiberg's bond orders (both in intrinsic atomic orbitals) and frontier levels are ωB97M-V's in SMD. Atoms are numbered by their lines in that point's own structure, and angles are in degrees.", "free_energies": "A free energy adds to each method's energy the zero-point and thermal terms of a rigid rotor and harmonic oscillator, with Grimme's free-rotor entropy for soft modes, at 1 mol/L. Each state is the lowest arrangement that was found for it, with no symmetry number or entropy of conformers, so values are for one bond. Changes of conformer and of hydrogen bonds, the moves of protons away from an intermediate's centre or within the reactants' and products' complexes, and a metal's uptake of water are all taken to be fast.", "barriers_and_rates": "The barrier is the largest rise in free energy along the path, from the separate reactants, their complex, or any intermediate that is reached before that rise's top. B3LYP-D4, with estimated thermal terms, judges which minima off the path are so reached. But where such a minimum seemed deep enough to raise the barrier, and its way in lay within about 30 kJ/mol of that top, ωB97M-V at 25 °C settles it for all methods. Every method's barrier is along the path that is lowest by ωB97M-V, which needn't be its own lowest. Rates are Eyring's, with no tunnelling or recrossing. The continuum is that of pure water at 25 °C at every temperature, which is a rough stand-in for a hot or concentrated bath, and its own entropy is counted in the energy. Bringing molecules together costs a gas's entropy here, so a barrier from the separate reactants probably grows too fast with temperature, by roughly 15 kJ/mol in 100 K, and these rates give no reliable activation energy."}, "known_errors": "These calculations missed their check against measurements, in every method. On 31 measured rates of molecules in water, ωB97M-V's barriers are 13 kJ/mol (17%) off on average, which is over a hundredfold in rate. It orders 49 of 53 clearly different pairs of molecules' rates rightly, but its differences are about as far off as the measured ones are large. Against 19 etch rates of Si, Ge and their compounds, each taken as one site's barrier, it's 27 kJ/mol (30%) off, and orders only 16 of 21 clear pairs rightly, so it doesn't predict selectivities. Its 22 activation energies are 30 kJ/mol (51%) too low on average. No molecule tested an oxidation, fluoride's attack on Si, or any bond of Si or Ge but Si–O, and nothing tested HfO₂, ZrO₂, a low-k film or any III–V compound but AlN. For bonds of Ge, ωB97M-V rightly makes SiGe slower than Si in TMAH, but with a barrier 40 kJ/mol (46%) too high. That of Ge in H₂O₂ is 57 (83%) too high, which wrongly makes it slower than Si there, though it really etches far faster. In our own tests, three new searches in place of the one, with an earlier and less thorough way of following them up, moved 102 barriers by 4 kJ/mol (6%) on average, 13 of them by over 10, and by at most 26. Converging and vibrating the structures again in a triple-zeta basis on every atom moved 21 smaller cases' barriers by 1.2 kJ/mol (1.4%) on average, and by at most 4. The forces leave out the grid's response. Adding it, on a finer grid, moved 34 structures' free energies by 0.3 kJ/mol on average (0.4% of a typical barrier), and by at most 3.", "separate_reactants": {"about": "The zero of every level is the cluster alone at 1 mol/L, and the etchant together with its waters at 11.1 mol/L, which is pure water's 55.3 shared among such clusters, each in the continuum.", "cluster": {"centre": "Si2", "centre's_charge": 0.28, "centre's_neighbours": [{"atoms": "Si2–Ge3", "group": "GeH₃, which leaves", "length_ang": 2.39, "bond_order": 1.0, "charge": 0.23}, {"atoms": "Si2–Ge1", "group": "GeH₃", "length_ang": 2.391, "bond_order": 1.0, "charge": 0.23, "angle_from_the_leaving_atom": 111}, {"atoms": "Si2–H7", "group": "H", "length_ang": 1.488, "bond_order": 0.96, "charge": -0.12, "angle_from_the_leaving_atom": 110}, {"atoms": "Si2–H8", "group": "H", "length_ang": 1.488, "bond_order": 0.96, "charge": -0.12, "angle_from_the_leaving_atom": 109}], "highest_filled_eV": -9.557, "lowest_empty_eV": 1.316}, "etchant_with_its_waters": {"molecules": "5 H₂O", "highest_filled_eV": -11.423, "imaginary_modes_counted_as_real_per_cm": ["6i"]}}, "mechanism": "direct: no adduct of the new group was found to lie on the path", "lowest_path_found": [{"point": "the reactants' complex", "molecules": "Ge₂SiH₈ + 5 H₂O", "free_energy_at_25_C_kJ_per_mol": {"ωB97M-V": 22.0, "PBE0-D3(BJ)": 21.3, "r²SCAN-D4": 22.0, "LC-ωPBE-D3(BJ)": 20.7, "ωB97M-V in C-PCM": 35.8}, "energy_without_thermal_terms_by_ωB97M-V_kJ_per_mol": -26.5, "centre": "Si2", "centre's_charge": 0.28, "centre's_neighbours": [{"atoms": "Si2–Ge3", "group": "GeH₃, which leaves", "length_ang": 2.39, "bond_order": 1.0, "charge": 0.23}, {"atoms": "Si2–Ge1", "group": "GeH₃", "length_ang": 2.389, "bond_order": 1.0, "charge": 0.23, "angle_from_the_leaving_atom": 110}, {"atoms": "Si2–H12", "group": "H", "length_ang": 1.488, "bond_order": 0.96, "charge": -0.11, "angle_from_the_leaving_atom": 110}, {"atoms": "Si2–H13", "group": "H", "length_ang": 1.483, "bond_order": 0.96, "charge": -0.12, "angle_from_the_leaving_atom": 110}], "imaginary_modes_counted_as_real_per_cm": ["3i"]}, {"point": "saddle 1", "what": "Between the two ends of its descents, Si2–O7 forms, Si2–Ge3 breaks and H18 moves from O7 to O4.", "unstable_mode_per_cm": "33i", "that_mode_mostly_changes": ["Si2–Ge3"], "free_energy_at_25_C_kJ_per_mol": {"ωB97M-V": 119.2, "PBE0-D3(BJ)": 123.9, "r²SCAN-D4": 115.8, "LC-ωPBE-D3(BJ)": 138.0, "ωB97M-V in C-PCM": 130.6}, "energy_without_thermal_terms_by_ωB97M-V_kJ_per_mol": 63.7, "centre": "Si2", "centre's_charge": 0.84, "centre's_neighbours": [{"atoms": "Si2–Ge3", "group": "GeH₃, which leaves", "length_ang": 3.595, "bond_order": 0.09, "charge": -0.4}, {"atoms": "Si2–Ge1", "group": "GeH₃", "length_ang": 2.392, "bond_order": 0.97, "charge": 0.18, "angle_from_the_leaving_atom": 76}, {"atoms": "Si2–O7", "group": "OH", "length_ang": 1.703, "bond_order": 0.67, "charge": -0.86, "hydrogen_bonds_accepted": 1, "angle_from_the_leaving_atom": 166}, {"atoms": "Si2–H12", "group": "H", "length_ang": 1.485, "bond_order": 0.92, "charge": -0.15, "angle_from_the_leaving_atom": 81}, {"atoms": "Si2–H13", "group": "H", "length_ang": 1.468, "bond_order": 0.93, "charge": -0.15, "angle_from_the_leaving_atom": 66}], "other_imaginary_modes_counted_as_real_per_cm": ["79i"]}, {"point": "intermediate 1", "what": "an intermediate with the bond broken and a new group on the centre", "molecules": "GeSiH₆O + GeH₃⁻ + H₃O⁺ + 3 H₂O", "free_energy_at_25_C_kJ_per_mol": {"ωB97M-V": 96.8, "PBE0-D3(BJ)": 94.5, "r²SCAN-D4": 88.4, "LC-ωPBE-D3(BJ)": 114.8, "ωB97M-V in C-PCM": 110.4}, "energy_without_thermal_terms_by_ωB97M-V_kJ_per_mol": 47.1, "centre": "Si2", "centre's_charge": 0.89, "centre's_neighbours": [{"atoms": "Si2–Ge3", "group": "GeH₃, which leaves", "length_ang": 4.219, "bond_order": 0, "charge": -0.33}, {"atoms": "Si2–Ge1", "group": "GeH₃", "length_ang": 2.393, "bond_order": 0.96, "charge": 0.17, "angle_from_the_leaving_atom": 80}, {"atoms": "Si2–O6", "group": "OH", "length_ang": 1.668, "bond_order": 0.74, "charge": -0.89, "hydrogen_bonds_accepted": 1, "angle_from_the_leaving_atom": 46}, {"atoms": "Si2–H12", "group": "H", "length_ang": 1.488, "bond_order": 0.91, "charge": -0.17, "angle_from_the_leaving_atom": 93}, {"atoms": "Si2–H13", "group": "H", "length_ang": 1.483, "bond_order": 0.93, "charge": -0.15, "angle_from_the_leaving_atom": 150}], "imaginary_modes_counted_as_real_per_cm": ["13i"]}, {"point": "saddle 2", "what": "Between the two ends of its descents, H17 moves from O8 to Ge3 and H26 moves from O6 to O8.", "unstable_mode_per_cm": "1187i", "that_mode_mostly_changes": ["O8–H17", "Ge3–H17"], "free_energy_at_25_C_kJ_per_mol": {"ωB97M-V": 105.9, "PBE0-D3(BJ)": 98.8, "r²SCAN-D4": 84.3, "LC-ωPBE-D3(BJ)": 116.8, "ωB97M-V in C-PCM": 115.8}, "energy_without_thermal_terms_by_ωB97M-V_kJ_per_mol": 67.7, "centre": "Si2", "centre's_charge": 0.88, "centre's_neighbours": [{"atoms": "Si2–Ge3", "group": "GeH₃, which leaves", "length_ang": 4.185, "bond_order": 0, "charge": -0.12}, {"atoms": "Si2–Ge1", "group": "GeH₃", "length_ang": 2.391, "bond_order": 0.97, "charge": 0.18, "angle_from_the_leaving_atom": 141}, {"atoms": "Si2–O8", "group": "OH", "length_ang": 1.656, "bond_order": 0.77, "charge": -0.91, "hydrogen_bonds_accepted": 2, "angle_from_the_leaving_atom": 39}, {"atoms": "Si2–H12", "group": "H", "length_ang": 1.49, "bond_order": 0.9, "charge": -0.18, "angle_from_the_leaving_atom": 104}, {"atoms": "Si2–H13", "group": "H", "length_ang": 1.489, "bond_order": 0.91, "charge": -0.17, "angle_from_the_leaving_atom": 75}], "other_changing_bonds": [{"atoms": "Ge3–H17", "length_ang": 1.867, "bond_order": 0.52}, {"atoms": "O6–H26", "length_ang": 1.044, "bond_order": 0.62}, {"atoms": "O8–H17", "length_ang": 1.224, "bond_order": 0.4}, {"atoms": "O8–H26", "length_ang": 1.482, "bond_order": 0.21}]}, {"point": "the products' complex", "molecules": "GeSiH₆O + GeH₄ + 4 H₂O", "free_energy_at_25_C_kJ_per_mol": {"ωB97M-V": -27.8, "PBE0-D3(BJ)": -14.0, "r²SCAN-D4": -23.1, "LC-ωPBE-D3(BJ)": -22.4, "ωB97M-V in C-PCM": -20.0}, "energy_without_thermal_terms_by_ωB97M-V_kJ_per_mol": -70.3, "centre": "Si2", "centre's_charge": 0.89, "centre's_neighbours": [{"atoms": "Si2–Ge3", "group": "GeH₄, which leaves", "length_ang": 4.377, "bond_order": 0, "charge": 0.38}, {"atoms": "Si2–Ge1", "group": "GeH₃", "length_ang": 2.395, "bond_order": 0.95, "charge": 0.17}, {"atoms": "Si2–O8", "group": "OH", "length_ang": 1.661, "bond_order": 0.75, "charge": -0.9, "hydrogen_bonds_accepted": 1}, {"atoms": "Si2–H12", "group": "H", "length_ang": 1.484, "bond_order": 0.93, "charge": -0.15}, {"atoms": "Si2–H13", "group": "H", "length_ang": 1.487, "bond_order": 0.9, "charge": -0.17}], "imaginary_modes_counted_as_real_per_cm": ["1i"]}], "barrier": {"at_25_C_kJ_per_mol": {"ωB97M-V": 119.2, "PBE0-D3(BJ)": 123.9, "r²SCAN-D4": 115.8, "LC-ωPBE-D3(BJ)": 138.0, "ωB97M-V in C-PCM": 130.6}, "range_over_the_methods_kJ_per_mol": 22.2, "that_range_as_percent_of_ωB97M-V's_barrier": 19, "by_ωB97M-V_it_runs": "from the separate reactants to saddle 1", "its_parts_by_ωB97M-V_kJ_per_mol": {"energy_in_a_vacuum": 140.6, "the_continuum": -76.8, "zero_point_energy": 4.0, "thermal_enthalpy": -2.5, "minus_T_times_entropy": 53.9}, "the_same_rise_by_the_structures'_B3LYP-D4_kJ_per_mol": 132.1}, "rates": [{"celsius": 25, "barrier_by_ωB97M-V_kJ_per_mol": 119.2, "log10_of_the_rate_per_second_in_pure_water": {"ωB97M-V": -8.1, "PBE0-D3(BJ)": -8.9, "r²SCAN-D4": -7.5, "LC-ωPBE-D3(BJ)": -11.4, "ωB97M-V in C-PCM": -10.1}}, {"celsius": 80, "barrier_by_ωB97M-V_kJ_per_mol": 129.4, "log10_of_the_rate_per_second_in_pure_water": {"ωB97M-V": -6.3, "PBE0-D3(BJ)": -7.0, "r²SCAN-D4": -5.8, "LC-ωPBE-D3(BJ)": -9.1, "ωB97M-V in C-PCM": -8.0}}, {"celsius": 160, "barrier_by_ωB97M-V_kJ_per_mol": 144.5, "log10_of_the_rate_per_second_in_pure_water": {"ωB97M-V": -4.5, "PBE0-D3(BJ)": -5.0, "r²SCAN-D4": -4.1, "LC-ωPBE-D3(BJ)": -6.7, "ωB97M-V in C-PCM": -5.9}}], "net_reaction": {"about": "That bond's reaction with the neutral reagent, between separate molecules in the continuum with no explicit water, each at 1 mol/L but for water, which is pure. Against eight measured equilibria, ωB97M-V's net reactions are 28 kJ/mol (109%) too favourable for the four in which HF replaces a borate's OH, and 6 (47%) off on average for the rest.", "smiles": "O + [GeH3][SiH2][GeH3] >> O[SiH2][GeH3] + [GeH4]", "free_energy_at_25_C_kJ_per_mol": {"ωB97M-V": -59.7, "PBE0-D3(BJ)": -43.1, "r²SCAN-D4": -55.2, "LC-ωPBE-D3(BJ)": -50.8, "CCSD(T)": -54.7, "ωB97M-V in C-PCM": -63.8}, "energy_without_thermal_terms_by_ωB97M-V_kJ_per_mol": -42.2}, "other_saddles_or_held_points": {"about": "These are the structures' own B3LYP-D4 energies, with no thermal terms, above the reactants' complex. None is on the paths above.", "list": [{"between": ["the reactants' complex", "an adduct"], "is_a_saddle": true, "energy_kJ_per_mol": 93.4, "changing_bonds_ang": ["Si–O 1.87", "O–H 1.17", "O–H 1.53", "O–H 1.03", "O–H 1.26"]}, {"between": ["intermediate 1", "an adduct"], "is_a_saddle": true, "energy_kJ_per_mol": 106.2, "changing_bonds_ang": ["Si–Ge 2.75"]}]}, "starts_in_the_search": 8741, "series": ["Si–GeH₃, with H or GeH₃ on the centre, in which what changes is the number of GeH₃ groups on the centre", "Si(GeH₃)–GeH₃, with H or OH on the centre, in which what changes is the number of OH groups on the centre", "Si(GeH₃)–GeH₃, with H or F on the centre, in which what changes is the number of F groups on the centre", "MH₂ with two M′H₃ groups, one of which leaves, in which what changes is the elements M and M′", "SiH₂(GeH₃)–GeH₃ with each etchant"], "structures_ang": {"the separate cluster": ["Ge -1.961 -0.333 0.190", "Si 0.163 0.576 0.803", "Ge 1.845 -0.081 -0.761", "H -2.370 0.162 -1.212", "H -1.897 -1.874 0.157", "H -3.062 0.081 1.189", "H 0.534 0.108 2.167", "H 0.075 2.062 0.844", "H 1.973 -1.617 -0.805", "H 3.225 0.506 -0.394", "H 1.476 0.410 -2.177"], "the reactants' complex": ["Ge -1.103 1.653 -2.326", "Si -1.099 1.609 0.063", "Ge 0.780 2.832 0.892", "O 1.821 -0.673 1.938", "O -0.494 -2.010 2.495", "O 0.016 -1.981 -1.859", "O 2.037 -0.502 -0.780", "O -1.707 -2.663 0.137", "H -1.435 3.070 -2.839", "H -2.141 0.673 -2.914", "H 0.285 1.263 -2.873", "H -2.356 2.217 0.577", "H -1.042 0.206 0.543", "H 0.542 4.350 0.759", "H 1.055 2.516 2.379", "H 2.049 2.477 0.089", "H 0.976 -1.143 2.155", "H 1.955 -0.513 0.208", "H -0.313 -2.834 2.972", "H -1.094 -2.425 -0.607", "H 0.733 -1.401 -1.492", "H -0.416 -1.448 -2.544", "H 2.009 0.436 -1.024", "H 1.742 0.195 2.361", "H -1.866 -3.613 0.038", "H -0.933 -2.290 1.651"], "saddle 1": ["Ge -2.488 -0.344 0.344", "Si -0.556 -1.661 -0.162", "Ge -1.048 0.314 -3.125", "O 1.656 -0.567 2.354", "O 3.005 0.290 0.368", "O 0.808 1.732 -0.516", "O 0.027 -2.352 1.281", "O 0.188 1.496 2.177", "H -2.223 1.170 0.350", "H -2.998 -0.737 1.756", "H -3.629 -0.636 -0.650", "H -0.897 -2.745 -1.118", "H 0.649 -0.949 -0.605", "H -0.216 -0.466 -4.250", "H -1.208 1.652 -3.993", "H -2.463 -0.287 -3.566", "H 0.533 2.271 2.646", "H 1.070 -1.326 2.040", "H 0.950 2.622 -0.873", "H 1.040 0.267 2.405", "H 0.231 1.276 -1.182", "H 2.280 0.805 -0.065", "H -0.593 -2.800 1.879", "H 0.329 1.680 1.215", "H 2.285 -0.326 1.568", "H 3.269 -0.381 -0.281"], "intermediate 1": ["Ge 2.203 0.016 -2.393", "Si -0.005 0.748 -2.957", "Ge -0.891 -2.194 -0.065", "O 1.901 -0.360 1.550", "O -0.017 1.158 2.357", "O -1.036 0.690 -1.647", "O -0.832 2.501 0.353", "O -1.848 -0.502 3.100", "H 2.235 -1.479 -2.019", "H 3.168 0.236 -3.578", "H 2.750 0.816 -1.189", "H -0.536 -0.077 -4.075", "H 0.016 2.168 -3.384", "H -1.729 -2.475 1.280", "H 0.527 -2.479 0.637", "H -1.048 -3.687 -0.607", "H 2.375 0.040 0.801", "H 1.456 -1.148 1.170", "H -0.762 0.521 2.651", "H 0.761 0.578 2.026", "H -1.071 -0.200 -1.167", "H -0.958 1.868 -0.402", "H -1.701 2.904 0.506", "H -0.366 1.707 1.552", "H -1.852 -1.232 2.444", "H -2.740 -0.122 3.057"], "saddle 2": ["Ge -0.377 -2.009 -2.994", "Si -1.700 -1.173 -1.187", "Ge -1.464 -0.237 2.885", "O 1.910 -1.335 -0.035", "O 2.775 1.136 -0.718", "O 0.329 1.871 -0.445", "O -0.009 3.071 1.834", "O -0.709 -0.405 -0.106", "H -1.233 -2.750 -4.045", "H 0.698 -2.992 -2.480", "H 0.357 -0.856 -3.714", "H -2.740 -0.245 -1.714", "H -2.404 -2.292 -0.503", "H -2.957 -0.403 3.359", "H -1.159 1.174 3.542", "H -0.740 -1.155 3.942", "H -1.034 -0.377 1.073", "H 0.959 -1.069 -0.023", "H 2.596 0.175 -0.534", "H 1.964 -2.014 -0.727", "H 0.227 2.358 0.444", "H 1.325 1.665 -0.582", "H -0.396 2.410 2.442", "H 0.826 3.335 2.254", "H 3.092 1.173 -1.634", "H -0.135 0.942 -0.335"], "the products' complex": ["Ge -0.485 1.712 1.100", "Si -1.764 0.914 -0.760", "Ge -2.168 -1.767 2.676", "O 2.748 1.446 -1.124", "O 2.721 -0.873 0.315", "O 1.135 0.805 -3.241", "O 0.429 -2.094 -0.461", "O -0.909 -0.172 -1.681", "H 0.590 2.722 0.637", "H 0.233 0.561 1.830", "H -1.393 2.436 2.118", "H -2.101 2.037 -1.671", "H -3.034 0.310 -0.277", "H -2.173 -2.088 1.172", "H -2.615 -0.311 2.887", "H -0.748 -1.959 3.235", "H -3.139 -2.716 3.402", "H 0.806 1.557 -3.757", "H 1.277 -1.680 -0.148", "H 2.258 2.092 -0.591", "H 0.347 0.464 -2.753", "H 2.169 1.276 -1.910", "H -0.042 -2.351 0.346", "H -0.428 -0.918 -1.208", "H 2.769 -0.032 -0.210", "H 3.517 -1.370 0.073"]}, "run_times": ["search by a learned potential (OrbMol-v2) plus a model of solvation (26 atoms): 725 s on 32 vCPUs (AMD EPYC).", "convergence of saddles, with the descents to their ends, by B3LYP-D4 in C-PCM water, in PySCF, 12 runs (26 atoms): 418 to 2,660 s each on 8 vCPUs (AMD EPYC, Intel Xeon).", "relaxation of the lowest candidates by B3LYP-D4 in C-PCM water, in PySCF, 3 runs (26 atoms): 354 to 484 s each on 8 vCPUs (AMD EPYC, Intel Xeon).", "vibrations by B3LYP-D4 in C-PCM water, in PySCF, 5 runs (26 atoms): 667 to 1,763 s each on 16 vCPUs (AMD EPYC, Intel Xeon).", "def2-TZVPD single points in PySCF, in four functionals in SMD water, and in ωB97M-V also in C-PCM and a vacuum, 14 runs (3 to 26 atoms): 18 to 1,092 s each on 4 vCPUs (AMD EPYC, Intel Xeon).", "search by a learned potential (OrbMol-v2) plus a model of solvation, 2 runs (11 to 15 atoms): 15 to 538 s each on 16 vCPUs (AMD EPYC, Intel Xeon).", "relaxation of the lowest candidates by B3LYP-D4 in C-PCM water, in PySCF, 5 runs (3 to 15 atoms): 17 to 165 s each on 4 vCPUs (AMD EPYC).", "vibrations by B3LYP-D4 in C-PCM water, in PySCF, 5 runs (3 to 15 atoms): 7 to 242 s each on 4 vCPUs (AMD EPYC).", "search by a learned potential (OrbMol-v2) plus a model of solvation, 3 runs (3 to 9 atoms): 10 to 30 s each on 4 vCPUs (AMD EPYC)."]}